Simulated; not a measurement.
{"material": "amorphous Zr₄₅Hf₂₇Ta₁₇Al₁₁ oxide", "family": "amorphous high-κ oxides", "design": {"base": "Zr", "second": "Hf", "second_percent": 27, "third": "Al", "third_percent": 11, "fourth": "Ta", "fourth_percent": 17, "nitrogen": 0}, "nominal_atomic_percent": {"Al": 3.63, "Hf": 8.91, "O": 67.0, "Ta": 5.61, "Zr": 14.85}, "method": "One cell of this glass, which learned potentials quenched from the melt and DFT then relaxed. One cell's values scatter about the glass's. Springs kept the hot anions from pairing. So fast a quench leaves more disorder than a real glass has, and the composition may really crystallise or unmix. VASP then calculated the cells in r²SCAN+rVV10 at one k-point, without spin. A cell counts as relaxed if no force is over 0.15 eV/Å. A learned potential proposes how the ions follow a strain or a field, and directions in which it slides are pinned. That can leave one cell's modulus a fifth too high. The moduli are Voigt's averages, an upper bound. Neighbours are counted within 1.32 times the cation's usual distance to its three nearest anions, and their means are over the cations. The mean bond length averages each kind of bond's median. The formation energy is from the elements' crystals and molecules, whose runs had their own cutoff and k-meshes, with no correction. The electrons' responses are plain r²SCAN's. The spectrum is of independent electrons on a finer mesh, with the empty bands raised by HSE06's shift. Tauc's line is fitted where α is 30,000 to 200,000 per cm, and no gap is given where it ends well below the cells' lowest transitions. The index is at 633 nm, from ε∞ in a finite field, with that spectrum's dispersion.", "check_against_measurements": {"summary": "Against measurements on dense films and bulk glasses of oxides and oxynitrides, this method's mean error, and its root-mean-square error in a change, were: density 1% low and 5% (45 cases); Young's modulus 18% low and 21% (29 cases); index 1% high and 3% (34 cases); dielectric constant κ 3% low and 37% (76 cases); Tauc gap 13% low and 23% (31 cases, and 1 with no value). Over amorphous materials of all sorts, they were 1% high and 2% for 50 bond lengths, and 1% high and 13% for 53 coordination numbers. No formation energy or thermal conductivity was compared.", "properties": {"density": {"bar": "met", "least_change_taken_as_resolved": "12%"}, "Young's modulus": {"bar": "missed, with an error in a change of 21% (23% among films), against a bar of 11% and 64% for predicting no change", "least_change_taken_as_resolved": "26%"}, "refractive index": {"bar": "missed, with an error in a change of 4.1% among films, against a bar of 3.5% and 19% for predicting no change", "least_change_taken_as_resolved": "7%"}, "dielectric constant κ": {"bar": "missed, with an error in a change of 37% (45% among films), against a bar of 15% and 90% for predicting no change", "least_change_taken_as_resolved": "57%"}, "Tauc gap": {"bar": "missed, with an error in a change of 23%, against a bar of 9% and 39% for predicting no change", "least_change_taken_as_resolved": "26%"}, "mean bond length": {"bar": "missed, with an error in a change of 2.7% among films, against a bar of 2% and 22% for predicting no change", "least_change_taken_as_resolved": "4%"}, "mean coordination number": {"bar": "missed, with an error in a change of 13% (15% among films), against a bar of 10% and 69% for predicting no change", "least_change_taken_as_resolved": "17%"}}}, "known_limit": "In the comparison with measurements, five of nine films with much La or Zr had a calculated κ of 1.6 to 1.8 times the measured one, though two of LaLuO₃ had a third too little. So a rise in κ that comes from adding either may not be real.", "atoms_in_the_cell": {"Al": 4, "Hf": 9, "O": 69, "Ta": 6, "Zr": 15}, "density_g_per_cm3": 6.814, "youngs_modulus_gpa": 144.062, "mean_coordination": 6.206, "mean_bond_length_angstrom": 2.079, "formation_energy_ev_per_atom": -3.505, "static_dielectric_constant": 18.297, "refractive_index": 2.106, "tauc_gap_ev": 5.073, "bulk_modulus_gpa": 107.84, "shear_modulus_gpa": 56.391, "electronic_dielectric_constant": 4.288, "hse06_gap_between_levels_at_gamma_ev": 4.828, "failures": [], "structure_from_the_learned_potential": {"cubic_cell_side_angstrom": 10.958, "positions_angstrom": {"Al": [[3.796, 10.024, 6.053], [0.764, 9.878, 4.853], [7.135, 9.091, 10.455], [2.771, 3.08, 8.417]], "Hf": [[2.843, 7.061, 5.248], [5.056, 4.822, 10.451], [6.635, 6.442, 6.23], [1.16, 9.396, 10.563], [5.906, 9.271, 3.905], [1.548, 0.549, 7.312], [2.786, 2.476, 4.887], [0.817, 8.033, 7.584], [9.451, 1.553, 6.311]], "O": [[5.988, 1.147, 8.839], [3.983, 1.352, 3.398], [1.446, 4.125, 4.692], [4.549, 5.825, 5.368], [8.609, 2.641, 7.934], [1.812, 9.601, 6.376], [10.949, 1.679, 7.833], [7.074, 1.24, 0.354], [5.209, 3.277, 0.721], [9.366, 3.161, 2.123], [3.045, 0.653, 5.809], [4.104, 4.017, 8.962], [5.314, 5.751, 2.693], [6.92, 7.431, 4.244], [9.853, 5.01, 9.983], [10.572, 9.009, 1.077], [7.591, 7.854, 9.277], [5.689, 6.632, 0.455], [8.416, 6.472, 0.43], [6.272, 2.879, 3.119], [2.784, 1.318, 8.865], [4.719, 2.931, 5.419], [7.91, 5.692, 7.521], [0.132, 0.503, 5.614], [6.889, 4.666, 5.012], [10.21, 8.836, 6.179], [10.37, 9.342, 3.722], [3.518, 3.85, 3.391], [8.546, 0.1, 7.356], [2.583, 6.412, 3.111], [10.54, 4.521, 7.186], [1.212, 7.501, 9.543], [5.507, 10.548, 5.48], [1.016, 6.432, 6.138], [0.501, 9.896, 8.625], [6.133, 0.204, 2.918], [6.941, 4.858, 9.797], [10.925, 5.492, 3.171], [3.569, 6.609, 10.161], [7.972, 9.662, 3.88], [9.459, 0.485, 1.965], [5.506, 9.377, 9.98], [9.689, 2.04, 10.337], [7.794, 1.74, 5.002], [4.253, 0.662, 0.691], [7.551, 8.97, 1.207], [9.165, 7.567, 2.798], [1.12, 0.363, 0.582], [2.198, 2.722, 6.805], [4.116, 8.605, 4.988], [2.182, 8.349, 1.285], [0.465, 6.349, 0.928], [8.333, 10.187, 9.731], [4.139, 9.937, 7.772], [1.419, 3.964, 9.209], [9.907, 7.417, 8.35], [9.367, 6.302, 5.161], [1.376, 8.152, 4.36], [2.846, 7.488, 7.339], [2.994, 9.575, 10.012], [9.786, 3.331, 5.046], [2.989, 5.063, 0.91], [0.509, 3.859, 0.847], [1.482, 2.252, 2.638], [5.115, 8.384, 2.337], [7.716, 8.275, 6.392], [5.485, 7.047, 7.689], [1.785, 10.498, 3.509], [8.021, 5.182, 2.599]], "Ta": [[5.15, 4.535, 4.089], [9.118, 9.654, 2.157], [8.965, 8.131, 4.782], [10.84, 5.02, 5.448], [8.317, 6.058, 9.322], [5.725, 1.63, 1.491]], "Zr": [[1.635, 5.655, 10.375], [3.843, 7.064, 1.475], [8.82, 9.068, 7.945], [1.719, 4.452, 2.521], [8.221, 3.493, 3.782], [7.056, 6.861, 1.993], [9.727, 5.146, 1.335], [10.387, 3.354, 8.829], [4.205, 8.053, 8.77], [2.554, 0.581, 2.158], [5.824, 1.366, 4.674], [0.642, 7.685, 2.553], [7.904, 1.185, 9.239], [10.695, 1.893, 1.115], [4.395, 0.155, 9.507]]}}, "structure_relaxed_by_dft": {"cubic_cell_side_angstrom": 10.871, "positions_angstrom": {"Al": [[3.736, 9.895, 5.991], [0.673, 9.736, 4.976], [6.971, 9.016, 10.404], [2.811, 3.174, 8.234]], "Hf": [[2.772, 6.796, 5.261], [5.127, 4.784, 10.275], [6.639, 6.315, 6.197], [1.009, 9.379, 10.411], [5.829, 9.137, 3.911], [1.604, 0.697, 7.183], [2.738, 2.486, 4.69], [0.786, 7.914, 7.558], [9.382, 1.583, 6.309]], "O": [[5.876, 1.192, 8.745], [3.942, 1.316, 3.262], [1.737, 4.454, 4.717], [4.568, 5.729, 5.297], [8.529, 2.629, 7.908], [1.8, 9.603, 6.484], [10.87, 1.614, 7.864], [6.956, 1.186, 0.379], [5.12, 3.222, 0.632], [9.229, 3.18, 1.994], [3.033, 0.642, 5.615], [4.172, 4.092, 8.725], [5.251, 5.723, 2.584], [6.859, 7.329, 4.225], [9.963, 5.062, 9.964], [10.51, 8.995, 1.119], [7.506, 7.818, 9.217], [5.698, 6.608, 0.348], [8.417, 6.49, 0.423], [6.236, 2.84, 3.052], [2.831, 1.439, 8.717], [4.664, 2.91, 5.281], [7.832, 5.529, 7.519], [0.154, 0.533, 5.566], [6.889, 4.581, 4.948], [10.178, 8.788, 6.147], [10.268, 9.279, 3.739], [3.529, 3.823, 3.223], [8.432, 0.112, 7.296], [2.591, 6.566, 3.023], [10.388, 4.271, 7.065], [1.086, 7.424, 9.543], [5.442, 10.428, 5.432], [0.954, 6.252, 6.338], [10.845, 9.634, 8.651], [6.08, 0.165, 2.904], [7.039, 4.738, 9.804], [10.717, 5.147, 3.279], [3.493, 6.625, 10.047], [7.889, 9.572, 3.907], [9.404, 0.511, 2.043], [5.298, 9.262, 10.039], [9.592, 2.026, 10.293], [7.74, 1.742, 4.987], [4.114, 0.6, 0.669], [7.485, 8.911, 1.209], [9.063, 7.49, 2.798], [1.107, 0.411, 0.552], [2.142, 2.719, 6.645], [4.002, 8.454, 4.943], [2.332, 8.567, 1.145], [0.633, 6.339, 1.217], [8.145, 10.143, 9.702], [4.315, 9.846, 7.65], [1.461, 3.982, 9.078], [9.759, 7.213, 8.243], [9.283, 6.197, 5.193], [1.226, 7.942, 4.586], [2.816, 7.431, 7.25], [2.69, 9.642, 9.486], [9.85, 3.182, 4.908], [3.011, 5.074, 0.871], [0.588, 3.855, 0.863], [1.452, 2.147, 2.792], [5.135, 8.317, 2.274], [7.706, 8.156, 6.375], [5.449, 6.879, 7.651], [1.714, 10.048, 3.388], [7.928, 5.139, 2.573]], "Ta": [[5.17, 4.48, 3.973], [9.004, 9.596, 2.2], [8.908, 8.033, 4.773], [10.764, 4.945, 5.371], [8.365, 6.074, 9.254], [5.584, 1.601, 1.488]], "Zr": [[1.566, 5.604, 10.328], [3.875, 7.064, 1.322], [8.812, 9.074, 7.983], [1.746, 4.592, 2.494], [8.216, 3.436, 3.726], [7.012, 6.823, 1.977], [9.688, 5.205, 1.4], [10.314, 3.332, 8.808], [4.21, 7.987, 8.637], [2.492, 0.453, 2.129], [5.788, 1.319, 4.64], [0.95, 8.017, 2.58], [7.774, 1.222, 9.202], [10.602, 1.925, 1.15], [4.31, 0.162, 9.402]]}}, "run_times": ["melt and quench on the learned potential PET-MAD-S 1.6 (with VASP's single points, to correct its pressure), 6 runs (97 to 103 atoms): 5,214 to 7,336 s each on 4 vCPUs (AMD EPYC).", "r²SCAN+rVV10 relaxation in VASP, 6 runs (97 to 103 atoms): 253 to 852 s each on 16 vCPUs (AMD EPYC, Intel Xeon).", "r²SCAN response to a field in VASP, 4 runs (97 to 103 atoms): 1,366 to 2,378 s each on 16 vCPUs (AMD EPYC).", "r²SCAN response to a field in VASP (again, by damped steps, as the Born charges had missed their sum rule) (103 atoms): 2,064 s on 16 vCPUs (AMD EPYC).", "r²SCAN+rVV10 force constants in VASP, 4 runs (97 to 103 atoms): 343 to 757 s each on 16 vCPUs (AMD EPYC, Intel Xeon).", "r²SCAN+rVV10 elastic constants in VASP, 6 runs (97 to 103 atoms): 555 to 1,527 s each on 16 vCPUs (AMD EPYC, Intel Xeon).", "HSE06 levels in VASP, 4 runs (97 to 103 atoms): 193 to 303 s each on 16 vCPUs (AMD EPYC, Intel Xeon).", "r²SCAN optical spectrum in VASP, 4 runs (97 to 103 atoms): 332 to 689 s each on 16 vCPUs (AMD EPYC, Intel Xeon)."]}